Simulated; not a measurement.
{"formula": "Ni(SO4)2", "space_group": "R3", "property": "band gap", "method": {"name": "HSE06, without phonons or spin–orbit coupling", "program": "dft", "known_error": "In our tests on 44 magnetic insulators of 3d metals, HSE06 missed the measured gap, mostly an edge of absorption, by 0.7 eV on average, and was usually too wide."}, "notes": ["HSE06's band edges were sought on its k-mesh, at points where the ground state's bands lie at or near their edges, and where its own levels pointed to a narrower gap. So a place that symmetry doesn't fix is usually taken from those bands, and is only rough.", "HSE06 can hold up moments and open a false gap in a compound that is really a metal, as many with one d electron or a mixed valence are.", "Coordinates of k are in the reciprocal axes of the conventional cell.", "The remaining notes are on the crystal's structure and ground state.", "r²SCAN+U can choose the wrong magnetic order, or give one to a crystal that really has none."], "values": {"band_gap_eV": 1.62, "gap_type": "direct", "valence_top_at": "near k = (0, 0, 1)", "conduction_bottom_at": "near k = (0, 0, 1)", "least_direct_gap_eV": 1.62, "sizes_of_the_largest_moments_within_atomic_spheres_μB": {"Ni": 1.81, "O": 0.46}}, "structure": {"cell": {"a": 8.254, "c": 22.818}, "sites": [["Ni", "3a", 0, 0, 0], ["Ni", "3a", 0, 0, 0.2023], ["Ni", "3a", 0, 0, 0.5119], ["S", "9b", -0.0022, 0.7113, 0.1068], ["S", "9b", 0.0337, 0.3664, 0.2698], ["O", "9b", 0.0063, 0.7968, 0.0507], ["O", "9b", 0.0509, 0.2178, 0.9456], ["O", "9b", 0.0903, 0.234, 0.56], ["O", "9b", 0.0883, 0.2298, 0.2534], ["O", "9b", 0.1447, 0.4698, 0.3226], ["O", "9b", 0.1642, 0.7311, 0.4359], ["O", "9b", 0.1889, 0.7561, 0.8191], ["O", "9b", 0.1865, 0.7432, 0.1231]], "relaxed_in": "r²SCAN+U (U = 2.4 eV on Ni)", "starting_structure": "a calculated one from the Materials Project"}, "ground_state": {"method": "r²SCAN+U", "program": "dft", "energy_above_hull_meV_per_atom": 165, "band_gap_eV": 0.41, "magnetic_order": "ferrimagnetic"}, "notes_on_the_results": {"notes": ["Both edges belong to the minority spin.", "The valence bands are as high at a point near k = (0.25, 0, 1), to within 0.01 eV.", "The conduction bands are as low at the zone-boundary point k = (0, 0, 1.5), to within 0.01 eV."]}, "run_times": {"this_property": ["HSE06 single point with band energies (33 atoms, 16 k-points, bands at 3 k-points, spin-polarised): 83 s on 16 vCPUs (AMD EPYC)."]}}